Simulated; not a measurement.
{"formula": "Cu2V2O7", "space_group": "C2/c", "property": "electric field gradients and quadrupole couplings", "method": {"name": "r²SCAN", "program": "dft", "known_error": "In our tests on 74 crystals, none a known magnet or with a U, 83 quadrupole couplings lay typically 10% from the measured ones, but small ones can be far off, and in four salts with nearly degenerate d orbitals Fe's Mössbauer splittings were mostly 1.6 to 3 times too large."}, "notes": ["The gradients are for atoms at rest. Vzz is the tensor's principal value of largest size. A coupling is the size of eQVzz/h, for the isotope's tabulated quadrupole moment Q (Stone, IAEA, INDC(NDS)-0833, 2021). A site's number counts its element's sites in the structure's order.", "The gradients are those of the magnetic state, whose order, uneven filling of the orbitals or slight distortion can give a site a gradient or an asymmetry that the structure's symmetry forbids. Where it makes a site's atoms differ, the largest is given. An NQR line leaves out the hyperfine field of that order, which would split it.", "The remaining notes are on the crystal's structure and ground state.", "r²SCAN can choose the wrong magnetic order, or give one to a crystal that really has none."], "caution": "Some of these results are doubtful; see the notes after them.", "values": {"sites": {"Cu": {"Vzz_1e21_V_per_m2": -14.2, "asymmetry": 0.44, "Vzz_axis": "at 79° to its shortest bond (to O)", "isotope": "63Cu", "quadrupole_coupling_size_MHz": 75.7, "highest_NQR_line_MHz": 39.1}, "V": {"Vzz_1e21_V_per_m2": 3.29, "asymmetry": 0.4, "isotope": "51V", "quadrupole_coupling_size_MHz": 4.14, "highest_NQR_line_MHz": 0.872}, "O1": {"Vzz_1e21_V_per_m2": 3.33, "asymmetry": 0.27, "isotope": "17O", "quadrupole_coupling_size_MHz": 2.06, "highest_NQR_line_MHz": 0.61}, "O2": {"Vzz_1e21_V_per_m2": -5.87, "asymmetry": 0.72, "isotope": "17O", "quadrupole_coupling_size_MHz": 3.63, "highest_NQR_line_MHz": 1.01}, "O3": {"Vzz_1e21_V_per_m2": 4.49, "asymmetry": 0.84, "isotope": "17O", "quadrupole_coupling_size_MHz": 2.78, "highest_NQR_line_MHz": 0.754}, "O4": {"Vzz_1e21_V_per_m2": -4.73, "asymmetry": 0.15, "isotope": "17O", "quadrupole_coupling_size_MHz": 2.93, "highest_NQR_line_MHz": 0.875}}}, "structure": {"cell": {"a": 7.75, "b": 7.951, "c": 10.087, "beta": 109.85}, "sites": [["Cu", "8f", 0.1888, 0.0714, 0.4856], ["V", "8f", 0.2211, 0.2799, 0.7861], ["O", "4e", 0, 0.6304, 0.25], ["O", "8f", 0.1236, 0.0899, 0.1026], ["O", "8f", 0.2261, 0.0955, 0.8633], ["O", "8f", 0.2396, 0.2511, 0.3731]], "relaxed_in": "r²SCAN", "starting_structure": "a measured one from the Crystallography Open Database"}, "ground_state": {"method": "r²SCAN", "program": "dft", "energy_above_hull_meV_per_atom": 0, "magnetic_order": "antiferromagnetic"}, "notes_on_the_results": {"notes": ["By Löwdin's projections, Cu's d orbitals hold 9.23 electrons, and dxy + dx²−y² − (dxz + dyz)/2 − dz² is −0.61, with z along the axis of Vzz. These counts move charge from anions to cations, so they compare only between sites with like neighbours, and to about 0.03 electron. A positive imbalance makes Vzz more positive, but uneven p orbitals, which aren't counted, often outweigh it.", "Where the asymmetry is near 1, Vzz's sign and axis say little.", "The remaining notes are on the crystal's structure and ground state.", "Without a U, the gap in r²SCAN of a compound with moments on an open d shell can be several times too narrow."]}, "run_times": {"this_property": ["r²SCAN single point with electric field gradients (22 atoms, 144 k-points, spin-polarised): 42 s on 16 vCPUs (AMD EPYC).", "r²SCAN single point (22 atoms, 144 k-points, spin-polarised): 84 s on 16 vCPUs (Intel Xeon).", "Together these used 34 vCPU-minutes."]}}